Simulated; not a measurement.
{"formula": "RbK2LaF6", "space_group": "R3", "property": "orbital make-up of the electronic states", "method": {"name": "r²SCAN, with Löwdin's projections of the states", "program": "our DFT code", "known_error": "In our tests on 61 crystals, our DFT code and VASP agreed within 0.05 eV on a centre and 1 point on a share nine times in ten, but another choice of orbitals often changes a share by 10 to 60% of itself, and typically moves a centre by 0.1 eV, or by 0.3 for an early metal's d and 0.7 for a metal's p."}, "notes": ["Our DFT code projects the states on free atoms' orbitals, made orthogonal by Löwdin's method, and our own script averages over energy, so counts and shares are approximate.", "A shell's centre is the mean energy of the middle 80% of its filled states, over all its element's atoms, and its marks are the means around their 10% and 90% points. Its count includes its share of the bonds, so a formally empty shell has one too.", "What a shell has below the lowest energy that is counted, as in the 2s bands of N, O and F, is left out, so its count can be short.", "Energies are from the valence-band top, and states are counted down to −12 eV, or −17 for Rb 4p and K 3p. A shell may have gaps between its marks, so its centre is a mean and needn't be a level. Weight in a distant band can pull a mark far out, and the centre too.", "The shares of the highest filled and the lowest empty state are means over any states that are degenerate with them. Those within 0.3 eV can differ, since a flatter band nearby can outweigh that state.", "The d shell of La is wide enough to take in part of the neighbours' states, so its weight in the filled states can be too high.", "The f shell of La is empty in the free atom, so its count is mixed in from other states, and its weight in the filled states depends much on the projection.", "r²SCAN puts the empty f levels of La too low, so their share of the lowest empty states can be too high.", "These states are calculated without spin–orbit coupling, which would split Rb 4p.", "The remaining notes are on the crystal's structure and ground state.", "The gap of a halide in r²SCAN is typically 25 to 35% too narrow, by our tests."], "caution": "Some of these results are doubtful; see the notes after them.", "values": {"filled_shells": {"Rb 4p": {"electrons_per_atom": 6.0, "centre_eV": -6.64, "lower_mark_eV": -6.7, "upper_mark_eV": -6.6}, "K 3p": {"electrons_per_atom": 6.0, "centre_eV": -9.36, "lower_mark_eV": -9.5, "upper_mark_eV": -9.3}, "La 5d": {"electrons_per_atom": 1.0, "centre_eV": -1.11, "lower_mark_eV": -1.4, "upper_mark_eV": -0.9}, "La 4f": {"electrons_per_atom": 0.2, "centre_eV": -0.41, "lower_mark_eV": -0.8, "upper_mark_eV": -0.1}, "F 2p": {"electrons_per_atom": 5.7, "centre_eV": -0.55, "lower_mark_eV": -1.2, "upper_mark_eV": -0.1}}, "shares_within_0.3_eV_of_the_valence_band_top_percent": {"F 2p": 95, "La 4f": 1, "the rest": 4}, "shares_within_0.3_eV_of_the_conduction_band_bottom_percent": {"La 4f": 4, "F 2p": 1, "the rest": 94}, "shares_of_the_highest_filled_state_percent": {"F 2p": 93, "La 4f": 1, "the rest": 6}, "shares_of_the_lowest_empty_state_percent": {"La 4f": 3, "the rest": 97}}, "structure": {"cell": {"a": 6.635, "c": 16.968}, "sites": [["Rb", "3a", 0, 0, 0], ["K", "3a", 0, 0, 0.217], ["K", "3a", 0, 0, 0.7238], ["La", "3a", 0, 0, 0.5088], ["F", "9b", 0.0383, 0.7045, 0.1147], ["F", "9b", 0.0747, 0.4005, 0.2674]], "relaxed_in": "r²SCAN", "starting_structure": "a calculated one from the Alexandria database"}, "ground_state": {"method": "r²SCAN", "program": "our DFT code", "energy_above_hull_meV_per_atom": 63, "magnetic_order": "none"}, "notes_on_the_results": {"notes": ["The highest energy at which Rb 4p holds most of the states is −6.60 eV, and the next band begins 5.20 eV above that. The highest energy at which K 3p holds most of the states is −9.25 eV, and the next band begins 2.55 eV above that.", "The rest of the states lies in shells that aren't named, such as most elements' outer s, or in no orbital, as between the atoms. At the conduction-band bottom it is so large that the named shells are a poor description. Most metals' empty p shells aren't projected on, so their neighbours' counts and shares take in part of that weight."]}, "run_times": {"this_property": ["Our DFT code, r²SCAN single point with density of states (10 atoms, 5×5×5 k-mesh, 10×10×10 k-mesh for the density of states): 32 s on 16 vCPUs (Intel Xeon)."]}}